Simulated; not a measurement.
{"formula": "Al2W3O12", "space_group": "Pbcn", "property": "the elastic constants, and the bulk, shear and Young's moduli", "method": {"name": "small strains, starting from the crystal as relaxed in BEEF-vdW", "program": "VASP 6.6.1", "run_in": "BEEF-vdW", "as_run": ["VASP strained the relaxed crystal, in BEEF-vdW."], "by_quantity": ["bulk modulus: BEEF-vdW, Hill's mean"], "in_general": "The cell is strained slightly along each independent direction, its atoms are relaxed, and the elastic constants are read from the stresses, in the ground state's own method and magnetic order. The moduli are Hill's means for a dense polycrystal at 0 K. They say how a perfect crystal gives at first, and nothing of when it yields or breaks. Our DFT code, VASP or ABINIT gives the forces and stresses, and our own scripts fit the constants to them. Outside our DFT code they also relax the atoms, and they correct VASP's stress for its cutoff."}, "notes": ["VASP strained the relaxed crystal, in BEEF-vdW."], "structure": {"cell": {"a": 12.796, "b": 9.186, "c": 9.267}, "sites": [["Al", "8d", 0.1194, 0.2503, 0.0337], ["W", "4c", 0, 0.5266, 0.25], ["W", "8d", 0.1446, 0.1053, 0.3836], ["O", "8d", 0.0217, 0.1825, 0.4312], ["O", "8d", 0.0677, 0.3625, 0.8769], ["O", "8d", 0.093, 0.4133, 0.16], ["O", "8d", 0.1404, 0.0872, 0.9102], ["O", "8d", 0.1674, 0.1404, 0.1964], ["O", "8d", 0.2439, 0.1842, 0.4941]], "relaxed_in": "BEEF-vdW", "starting_structure": "a calculated one from the Materials Project"}, "values": {"bulk_modulus_in_GPa": 59, "shear_modulus_in_GPa": 39, "Young's_modulus_in_GPa": 95}, "notes_on_the_results": {"notes": ["Elastic constants in GPa (atoms relaxed under strains of about 1%, x along a and y in the plane of a and b): C₁₁ = 86.8, C₁₂ = 23.2, C₁₃ = 23.7, C₂₂ = 140, C₂₃ = 50.1, C₃₃ = 128, C₄₄ = 47.8, C₅₅ = 32.2, C₆₆ = 32.4.", "A polycrystal, by Hill's mean: bulk modulus 58.6 GPa, shear modulus 38.9 GPa, Young's modulus 95.5 GPa, Poisson's ratio 0.23."]}, "run_times": {"this_calculation": ["The learned potential PET-OMat, finite-difference Hessian to precondition DFT's relaxation, 7 runs (68 atoms): 13 to 32 s each on 4 vCPUs, summing to 3.0 min.", "VASP, BEEF-vdW relaxation in a fixed cell for the elastic constants, 7 runs (68 atoms, 24 k-points): from 30 min (3 steps) to 3.8 h (17 steps) on 32 vCPUs, summing to 18 h.", "Together these used 580 vCPU-hours."]}}